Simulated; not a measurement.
{"formula": "HfMn4P2", "space_group": "P4_2/mnm", "property": "Bader charges", "method": {"name": "r²SCAN, with Bader's analysis of the density", "program": "our DFT code", "known_error": "In our tests on over 100 crystals, our DFT code's and VASP's mean charges of an element differed by 0.01 e in the median, and by about 0.3 e at most, in perchlorates, where our DFT code's match a calculation with all the electrons."}, "notes": ["A Bader charge is not an oxidation state: in a salt it's usually smaller, and in an alloy it also counts how the atoms share the space.", "Our own script averages the atoms' charges, and gives any maximum of the density on a bond between two like atoms of a non-metal or metalloid to those atoms.", "Electrons between the atoms, as in an electride, count as an atom's unless the density has a maximum there.", "The values leave out spin–orbit coupling.", "The remaining notes are on the crystal's structure and ground state.", "r²SCAN can give a metal moments that are too large, or that the real one lacks, and can choose the wrong order."], "structure": {"cell": {"a": 6.945, "c": 3.737}, "sites": [["Hf", "2a", 0, 0, 0], ["Mn", "8i", 0.1561, 0.5903, 0], ["P", "4f", 0.2892, 0.2892, 0]], "relaxed_in": "r²SCAN", "starting_structure": "a calculated one, made by putting other elements into a structure from the Materials Project or the Crystallography Open Database and relaxing it with the learned potential PET-OMat"}, "values": {"mean_charges_e": {"Hf": 1.7, "Mn": 0.29, "P": -1.44}, "mean_basin_volumes_Å3": {"Hf": 13.4, "Mn": 10.9, "P": 16.6}}, "ground_state": {"method": "r²SCAN", "program": "our DFT code", "energy_above_hull_meV_per_atom": 59, "magnetic_order": "antiferromagnetic"}, "run_times": {"this_property": ["Our DFT code, r²SCAN single point with Bader charges (14 atoms, 450 k-points, spin-polarised): 61 s on 16 vCPUs (Intel Xeon)."]}}